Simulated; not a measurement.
{"formula": "CaAu6In", "space_group": "Pm-3", "property": "Bader charges", "method": {"name": "r²SCAN, with Bader's analysis of the density", "program": "our DFT code", "known_error": "In our tests on over 100 crystals, our DFT code's and VASP's mean charges of an element differed by 0.01 e in the median, and by about 0.3 e at most, in perchlorates, where our DFT code's match a calculation with all the electrons."}, "notes": ["A Bader charge is not an oxidation state: in a salt it's usually smaller, and in an alloy it also counts how the atoms share the space.", "Our own script averages the atoms' charges, and gives any maximum of the density on a bond between two like atoms of a non-metal or metalloid to those atoms.", "Electrons between the atoms, as in an electride, count as an atom's unless the density has a maximum there.", "The values leave out spin–orbit coupling."], "values": {"mean_charges_e": {"Ca": 1.41, "Au": -0.39, "In": 0.91}, "mean_basin_volumes_Å3": {"Ca": 11.7, "Au": 21.4, "In": 16.2}}, "structure": {"cell": {"a": 5.389}, "sites": [["Ca", "1a", 0, 0, 0], ["Au", "6f", 0.2511, 0, 0.5], ["In", "1b", 0.5, 0.5, 0.5]], "relaxed_in": "r²SCAN", "starting_structure": "a calculated one from the Alexandria database"}, "ground_state": {"method": "r²SCAN", "program": "our DFT code", "energy_above_hull_meV_per_atom": 93, "magnetic_order": "none"}, "run_times": {"this_property": ["Our DFT code, r²SCAN single point with Bader charges (8 atoms, 9×9×9 k-mesh): 16 s on 4 vCPUs (Intel Xeon)."]}}